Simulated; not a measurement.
{"formula": "La6Ir2SeS3", "space_group": "C2/m", "property": "band gap", "method": {"name": "HSE06, without phonons or spin–orbit coupling", "program": "dft", "known_error": "In our tests HSE06 closed several narrow gaps, of up to 0.3 eV, and an optical one of 0.75 eV. A zero can also be false where the real crystal has a lower symmetry."}, "notes": ["The calculation keeps the crystal's symmetry, so it could miss a gap that needs orbitals or charges to order, or atoms to pair."], "structure": {"cell": {"a": 18.453, "b": 4.15, "c": 8.62, "beta": 104.81}, "sites": [["La", "4i", 0.1712, 0, 0.5775], ["La", "4i", 0.172, 0, 0.1032], ["La", "4i", 0.492, 0, 0.737], ["Ir", "4i", 0.333, 0, 0.667], ["Se", "2a", 0, 0, 0], ["S", "2c", 0, 0, 0.5], ["S", "4i", 0.3405, 0, 0.1615]], "relaxed_in": "r²SCAN+rVV10", "starting_structure": "a calculated one from the Alexandria database"}, "values": {"band_gap_eV": 0.0, "band_gap_with_spin_orbit_eV": null}, "ground_state": {"method": "r²SCAN+rVV10", "program": "dft", "energy_above_hull_meV_per_atom": 29, "band_gap_eV": 0.0, "band_gap_with_spin_orbit_eV": 0.0, "magnetic_order": "none"}, "notes_on_the_results": {"notes": ["HSE06 with spin–orbit coupling wasn't run, since so plain a metal would have no gap with it either."]}, "run_times": {"this_property": ["HSE06 single point with band energies (12 atoms, 80 k-points, bands at 13 k-points): 35 s on 32 vCPUs (AMD EPYC).", "HSE06 single point (12 atoms, 80 k-points): 24 s on 32 vCPUs (AMD EPYC).", "Together these used 31 vCPU-minutes."]}}